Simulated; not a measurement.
{"formula": "MoRu6Al5", "space_group": "Immm", "property": "Bader charges", "method": {"name": "r²SCAN, with Bader's analysis of the density", "program": "our DFT code", "known_error": "In our tests on over 100 crystals, our DFT code's and VASP's mean charges of an element differed by 0.01 e in the median, and by about 0.3 e at most, in perchlorates, where our DFT code's match a calculation with all the electrons."}, "notes": ["Sites are numbered by element in the order of the structure's list, and are given only where an element's atoms differ by 0.05 e or more.", "A Bader charge is not an oxidation state: in a salt it's usually smaller, and in an alloy it also counts how the atoms share the space.", "Our own script averages the atoms' charges, and gives any maximum of the density on a bond between two like atoms of a non-metal or metalloid to those atoms.", "Electrons between the atoms, as in an electride, count as an atom's unless the density has a maximum there."], "values": {"mean_charges_e": {"Mo": 0.9, "Ru": -1.85, "Al": 2.04}, "charges_of_unlike_sites_e": {"Ru1": -1.74, "Ru2": -1.9}, "mean_basin_volumes_Å3": {"Mo": 12.6, "Ru": 20.7, "Al": 5.1}}, "structure": {"cell": {"a": 4.251, "b": 6.004, "c": 12.714}, "sites": [["Mo", "2a", 0, 0, 0], ["Ru", "4h", 0, 0.2471, 0.5], ["Ru", "8l", 0, 0.2511, 0.1667], ["Al", "2d", 0.5, 0, 0.5], ["Al", "4i", 0, 0, 0.3321], ["Al", "4j", 0.5, 0, 0.1656]], "relaxed_in": "r²SCAN", "starting_structure": "a calculated one from the Alexandria database"}, "ground_state": {"method": "r²SCAN", "program": "our DFT code", "energy_above_hull_meV_per_atom": 0, "magnetic_order": "none"}, "run_times": {"this_property": ["Our DFT code, r²SCAN single point with Bader charges (12 atoms, 540 k-points): 45 s on 4 vCPUs (AMD EPYC)."]}}